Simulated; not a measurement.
{"formula": "BeO", "space_group": "P6_3mc", "property": "the optical frequencies, with the atoms that move in each", "method": {"name": "lattice dynamics at Γ, starting from the crystal as relaxed in BEEF-vdW", "program": "VASP 6.6.1", "run_in": "BEEF-vdW", "as_run": ["VASP calculated the vibrations at Γ from displacements in BEEF-vdW, for the relaxed crystal."], "in_general": "The harmonic frequencies at the zone centre of the primitive cell are calculated in the ground state's own method and magnetic order, for a metal or an insulator. They leave out the longitudinal shift, anharmonicity and the rest of the zone, so they can't show that a crystal is stable. Against 15 or more crystals' measurements, r²SCAN's and HSE06's highest frequency was typically 2 or 3% off, more if soft. Our DFT code gives the force constants, or VASP the forces on displaced atoms, from which our own scripts take them. The scripts impose the crystal's symmetry and the acoustic sum rule, and find the modes."}, "notes": ["VASP calculated the vibrations at Γ from displacements in BEEF-vdW, for the relaxed crystal."], "structure": {"cell": {"a": 2.724, "c": 4.423}, "sites": [["Be", "2b", "1/3", "2/3", 0], ["O", "2b", "1/3", "2/3", 0.3782]], "relaxed_in": "BEEF-vdW", "starting_structure": "a measured one from the Crystallography Open Database"}, "values": {"lowest_optical_vibration_at_Γ_in_cm⁻¹": 332, "highest_vibration_at_Γ_without_the_longitudinal_shift_in_cm⁻¹": 872}, "notes_on_the_results": {"notes": ["Optical vibrations at Γ in cm⁻¹, each with the element that has the largest share of its kinetic energy: 332 (×2, 67% O), 679 (64% Be), 689 (×2, 67% Be), 702 (94% O), 728 (×2, 64% Be), 872 (94% Be). In a polar crystal these are the transverse frequencies.", "Each element's frequency in cm⁻¹, if one of its atoms moved in every primitive cell, all in step, with the other atoms held, as a root mean square over sites and directions: Be 636 and O 503. That leaves out the forces between an atom and its own copies, the nearest 2.7 Å away, so an atom that moved alone could be far faster. The root mean square of all the frequencies at Γ, with the three acoustic ones as zero, is 573 cm⁻¹."]}, "run_times": {"this_calculation": ["VASP, BEEF-vdW forces in one displaced cell for Γ phonons, 4 runs (4 atoms, 405 k-points): 22 to 29 s each on 16 vCPUs, summing to 1.7 min."]}}